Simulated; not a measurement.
{"material": "amorphous Si₅₅N₂₂H₁₇O₆ at 2.617 g/cm³", "family": "covalent amorphous films", "design": {"base": "Si", "second": "O", "second_percent": 6, "third": "H", "third_percent": 17, "fourth": "N", "fourth_percent": 22, "packing": 105}, "nominal_atomic_percent": {"H": 17.0, "N": 22.0, "O": 6.0, "Si": 55.0}, "method": "One cell of this glass, which learned potentials quenched from the melt and DFT then relaxed. One cell's values scatter about the glass's. Springs hindered gas molecules from forming while it was hot, and where there is Si they also hinder any O from bonding to C or H. The density is an input. So fast a quench leaves far more dangling bonds than a real film has, and the composition may really crystallise or unmix. VASP then calculated the cells in r²SCAN+rVV10 at one k-point, without spin. A learned potential proposes how the ions follow a strain or a field, and directions in which it slides are pinned. That can leave one cell's modulus a fifth too high. The moduli are Voigt's averages, an upper bound. Neighbours are counted within 0.4 Å of the sum of their covalent radii but not across four-membered rings, and their means are over the atoms other than hydrogen. The mean bond length averages each kind of bond's median, and leaves out bonds to hydrogen. The formation energy is from the elements' crystals and molecules, with no correction. The electrons' responses are plain r²SCAN's. The spectrum is of independent electrons on a finer mesh, with the empty bands raised by HSE06's shift. The index is at 633 nm, from ε∞ in a finite field, with that spectrum's dispersion.", "check_against_measurements": {"summary": "Against measurements on deposited films, at their measured densities, this method's mean error, and its root-mean-square error in a change, were: Young's modulus 15% high and 31% (9 cases, and 4 with no value); index 31% high and 76% (10 cases, and 7 with no value); dielectric constant κ 4% low and 23% (13 cases, and 1 with no value). Over amorphous materials of all sorts, they were 1% high and 2% for 50 bond lengths, and 1% high and 13% for 53 coordination numbers. The index did no better than predicting no change. No formation energy or thermal conductivity was compared.", "properties": {"Young's modulus": {"bar": "missed, with an error in a change of 31%, against a bar of 22% and 143% for predicting no change", "least_change_taken_as_resolved": "37%"}, "dielectric constant κ": {"bar": "missed, with an error in a change of 23%, against a bar of 15% and 40% for predicting no change", "least_change_taken_as_resolved": "27%"}, "mean bond length": {"bar": "missed, with an error in a change of 2.7% among films, against a bar of 2% and 22% for predicting no change", "least_change_taken_as_resolved": "4%"}, "mean coordination number": {"bar": "missed, with an error in a change of 13% (15% among films), against a bar of 10% and 69% for predicting no change", "least_change_taken_as_resolved": "17%"}}, "failed": {"refractive index": "an error in a change of 76%, against a bar of 3.5% and 18% for predicting no change"}}, "atoms_in_the_cell": {"H": 19, "N": 25, "O": 7, "Si": 63}, "density_g_per_cm3": 2.617, "youngs_modulus_gpa": 142.839, "mean_coordination": 3.611, "mean_bond_length_angstrom": 1.986, "formation_energy_ev_per_atom": -0.515, "pressure_gpa": 5.9, "bulk_modulus_gpa": 104.304, "shear_modulus_gpa": 56.158, "hse06_gap_between_levels_at_gamma_ev": 0.331, "failures": ["It gave no response to a field. Its gap in r²SCAN is under 0.25 eV, which is too narrow for a finite field."], "structure_from_the_learned_potential": {"cubic_cell_side_angstrom": 11.261, "positions_angstrom": {"H": [[8.776, 8.464, 9.018], [0.731, 5.125, 3.727], [7.039, 10.127, 2.006], [9.585, 5.337, 0.908], [7.019, 0.393, 0.454], [10.679, 7.725, 9.626], [0.926, 5.105, 1.822], [9.053, 7.269, 2.199], [10.082, 2.709, 5.171], [2.096, 5.829, 4.994], [8.268, 3.074, 1.54], [0.482, 5.769, 8.794], [4.512, 9.096, 8.448], [6.94, 0.75, 2.804], [0.392, 1.681, 11.141], [0.946, 9.864, 9.507], [11.201, 6.702, 0.252], [7.182, 3.618, 3.834], [5.246, 2.373, 9.928]], "N": [[9.315, 2.402, 10.456], [9.349, 4.996, 3.507], [6.278, 9.714, 10.303], [9.467, 4.529, 8.616], [2.292, 5.995, 11.023], [3.936, 8.304, 10.768], [10.583, 5.595, 5.895], [0.032, 4.251, 10.808], [8.401, 6.59, 7.23], [10.37, 0.591, 8.763], [6.098, 7.932, 1.362], [7.332, 2.756, 8.327], [0.61, 1.246, 6.472], [7.361, 4.264, 10.633], [7.224, 5.396, 1.898], [8.476, 4.016, 6.012], [1.81, 1.015, 9.077], [7.148, 6.169, 4.735], [4.778, 6.246, 3.229], [7.067, 7.011, 10.026], [10.852, 2.955, 4.534], [0.607, 3.288, 8.238], [5.091, 5.617, 0.292], [9.339, 7.983, 4.908], [3.776, 11.039, 9.831]], "O": [[10.584, 2.895, 1.752], [8.437, 8.866, 0.306], [9.768, 9.575, 2.451], [0.7, 7.899, 2.289], [9.672, 0.022, 0.327], [10.989, 9.111, 0.232], [9.283, 1.141, 3.19]], "Si": [[6.245, 5.508, 10.219], [4.61, 1.145, 7.123], [0.452, 1.561, 8.19], [11.104, 4.498, 9.131], [10.705, 2.776, 0.137], [10.702, 1.892, 3.02], [10.868, 7.314, 5.418], [9.284, 0.702, 10.114], [6.717, 8.947, 2.852], [3.636, 4.965, 10.793], [6.107, 0.706, 1.588], [8.879, 5.822, 2.09], [5.251, 3.651, 5.506], [3.124, 2.903, 0.588], [1.197, 2.472, 5.329], [2.243, 6.031, 6.467], [7.346, 0.807, 5.748], [2.308, 7.672, 10.595], [2.451, 2.707, 3.261], [7.25, 2.936, 6.594], [7.965, 4.676, 4.473], [2.998, 0.07, 8.275], [9.668, 9.75, 0.853], [7.902, 7.364, 5.727], [10.765, 4.735, 4.396], [4.436, 6.576, 6.77], [6.045, 1.664, 8.884], [2.618, 0.873, 10.625], [1.429, 10.153, 4.579], [7.725, 7.564, 8.494], [6.63, 8.839, 6.912], [4.623, 2.296, 3.79], [0.546, 8.497, 9.09], [8.856, 9.217, 3.79], [5.199, 2.753, 1.571], [0.784, 5.516, 0.429], [5.212, 0.406, 4.978], [4.654, 5.083, 8.627], [3.573, 7.543, 3.162], [4.314, 8.553, 1.18], [1.39, 0.687, 3.094], [11.017, 11.091, 5.87], [10.183, 10.296, 7.87], [7.197, 11.062, 9.557], [4.619, 9.571, 9.838], [6.988, 8.363, 11.087], [5.443, 5.812, 4.817], [8.367, 3.495, 9.485], [9.281, 5.158, 7.018], [2.461, 9.794, 6.614], [2.041, 10.881, 1.221], [1.105, 7.962, 6.994], [4.751, 9.514, 3.979], [5.739, 6.207, 1.773], [3.916, 3.325, 7.317], [1.731, 3.882, 7.036], [7.138, 3.864, 1.046], [4.486, 8.808, 6.243], [7.916, 10.604, 7.404], [4.234, 10.663, 1.95], [9.098, 0.143, 4.526], [1.287, 7.918, 3.821], [1.147, 8.76, 0.967]]}}, "structure_relaxed_by_dft": {"cubic_cell_side_angstrom": 11.261, "positions_angstrom": {"H": [[8.749, 8.481, 9.075], [0.754, 5.065, 3.727], [7.068, 10.117, 1.949], [9.575, 5.318, 0.91], [7.0, 0.474, 0.398], [10.686, 7.639, 9.613], [0.786, 5.135, 1.874], [9.072, 7.281, 2.194], [10.031, 2.704, 5.19], [2.095, 5.856, 4.988], [8.25, 3.047, 1.585], [0.494, 5.798, 8.802], [4.587, 9.135, 8.409], [6.911, 0.714, 2.77], [0.388, 1.673, 11.171], [1.107, 9.857, 9.486], [11.137, 6.707, 0.231], [7.193, 3.59, 3.861], [5.21, 2.328, 9.924]], "N": [[9.309, 2.415, 10.482], [9.354, 5.015, 3.519], [6.308, 9.719, 10.312], [9.466, 4.546, 8.64], [2.277, 6.018, 11.119], [3.975, 8.269, 10.698], [10.59, 5.609, 5.892], [0.043, 4.259, 10.827], [8.459, 6.633, 7.24], [10.358, 0.599, 8.784], [6.102, 7.924, 1.36], [7.33, 2.769, 8.342], [0.571, 1.237, 6.473], [7.342, 4.26, 10.657], [7.231, 5.407, 1.903], [8.485, 4.042, 6.037], [1.827, 1.031, 9.07], [7.148, 6.177, 4.746], [4.771, 6.253, 3.251], [7.052, 7.002, 10.025], [10.806, 2.944, 4.554], [0.586, 3.293, 8.241], [5.074, 5.617, 0.318], [9.35, 7.973, 4.882], [3.777, 11.026, 9.809]], "O": [[10.574, 2.885, 1.774], [8.464, 8.819, 0.311], [9.826, 9.529, 2.436], [0.733, 7.901, 2.196], [9.651, 0.003, 0.338], [11.0, 9.12, 0.163], [9.279, 1.102, 3.189]], "Si": [[6.222, 5.504, 10.233], [4.628, 1.158, 7.121], [0.443, 1.558, 8.205], [11.114, 4.52, 9.15], [10.712, 2.788, 0.155], [10.69, 1.881, 3.041], [10.885, 7.317, 5.395], [9.278, 0.72, 10.141], [6.712, 8.966, 2.813], [3.597, 4.981, 10.837], [6.083, 0.73, 1.541], [8.886, 5.833, 2.096], [5.259, 3.671, 5.516], [3.147, 2.901, 0.562], [1.164, 2.465, 5.338], [2.236, 6.007, 6.472], [7.373, 0.813, 5.77], [2.32, 7.643, 10.473], [2.432, 2.738, 3.288], [7.265, 2.942, 6.606], [7.968, 4.68, 4.484], [3.0, 0.07, 8.252], [9.686, 9.724, 0.837], [7.917, 7.375, 5.729], [10.767, 4.731, 4.4], [4.419, 6.573, 6.814], [6.058, 1.653, 8.892], [2.634, 0.861, 10.622], [1.456, 10.124, 4.593], [7.727, 7.578, 8.503], [6.634, 8.841, 6.904], [4.626, 2.312, 3.8], [0.378, 8.619, 9.038], [8.868, 9.188, 3.744], [5.199, 2.787, 1.605], [0.743, 5.547, 0.471], [5.233, 0.411, 4.978], [4.605, 5.097, 8.664], [3.594, 7.569, 3.155], [4.297, 8.517, 1.117], [1.401, 0.701, 3.137], [11.011, 11.05, 5.86], [10.19, 10.283, 7.894], [7.21, 11.062, 9.564], [4.648, 9.57, 9.816], [7.001, 8.352, 11.094], [5.439, 5.835, 4.846], [8.369, 3.511, 9.507], [9.307, 5.179, 7.037], [2.485, 9.757, 6.625], [2.035, 10.902, 1.234], [1.104, 7.942, 7.024], [4.739, 9.517, 3.942], [5.736, 6.199, 1.791], [3.914, 3.341, 7.316], [1.727, 3.859, 7.04], [7.143, 3.86, 1.07], [4.496, 8.774, 6.227], [7.932, 10.588, 7.416], [4.248, 10.644, 1.883], [9.087, 0.104, 4.522], [1.274, 7.894, 3.75], [1.18, 8.779, 0.872]]}}, "run_times": ["melt and quenches on learned NEPs in LAMMPS, and an anneal on PET-MAD-S 1.6, 6 runs (111 to 117 atoms): 4,384 to 7,324 s each on 4 vCPUs (AMD EPYC).", "r²SCAN+rVV10 relaxation in VASP, 6 runs (111 to 117 atoms): 231 to 1,169 s each on 16 vCPUs (AMD EPYC, Intel Xeon).", "r²SCAN response to a field in VASP, 3 runs (113 to 117 atoms): 1,859 to 2,714 s each on 16 vCPUs (AMD EPYC).", "r²SCAN+rVV10 force constants in VASP, 3 runs (113 to 117 atoms): 490 to 625 s each on 16 vCPUs (AMD EPYC, Intel Xeon).", "r²SCAN+rVV10 elastic constants in VASP, 6 runs (111 to 117 atoms): 604 to 1,529 s each on 16 vCPUs (AMD EPYC, Intel Xeon).", "HSE06 levels in VASP, 4 runs (113 to 117 atoms): 100 to 170 s each on 16 vCPUs (AMD EPYC, Intel Xeon).", "r²SCAN optical spectrum in VASP, 4 runs (113 to 117 atoms): 345 to 509 s each on 16 vCPUs (AMD EPYC, Intel Xeon).", "r²SCAN response to a field in VASP, with no result: 64 s on 16 vCPUs (AMD EPYC)."]}